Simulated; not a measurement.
{"formula": "Ti2VNi", "space_group": "P4/mmm", "property": "magnetic moments under pressure", "method": {"name": "r²SCAN, from cells of slightly less and more volume with the shape and atoms relaxed, at 0 K", "program": "dft", "known_error": "In our tests of r²SCAN on three strongly magnetic metals, the net moment's fall with pressure was within 12% of the measured one in two of them, but three times too small in YFe₂, and in 29 crystals whose d ln m/d ln V was 1 or more, another meta-GGA found no magnetic order in half, and typically differed by a factor of two in the rest."}, "notes": ["The remaining notes are on the crystal's structure and ground state.", "A non-collinear magnetic order, of which none was calculated, may be lower.", "r²SCAN can give a metal moments that are too large, or that the real one lacks, and can choose the wrong order."], "structure": {"cell": {"a": 3.058, "c": 6.151}, "sites": [["Ti", "2g", 0, 0, 0.2599], ["V", "1c", 0.5, 0.5, 0], ["Ni", "1d", 0.5, 0.5, 0.5]], "relaxed_in": "r²SCAN", "starting_structure": "a calculated one from the Alexandria database"}, "values": {"log_moment_slope_with_log_volume": 3.19, "hydrostatic_bulk_modulus_GPa": 138}, "ground_state": {"method": "r²SCAN", "program": "dft", "energy_above_hull_meV_per_atom": 13, "magnetic_order": "antiferromagnetic"}, "notes_on_the_results": {"notes": ["With 2% less and more volume (steps of 0.02 in ln V), and the shape and atoms relaxed, in the same magnetic order, the pressure changes by +2.88 and −2.66 GPa, which is a bulk modulus of 138 GPa. Each 1% of volume changes a by 0.38% and c by 0.24%.", "The integral of the spin density's size, which is 0.59 μB per atom, changes by −6.41% when squeezed and by +6.36% when stretched, so d ln m/d ln V is 3.19."]}, "run_times": {"this_property": ["r²SCAN relaxation in a fixed cell, 5 runs (8 atoms, 768 k-points, spin-polarised): from 8 s (1 step) to 22 s (3 steps) on 16 vCPUs (AMD EPYC), summing to 82 s."]}}